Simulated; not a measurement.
{"molecule": "HfHCl2", "what": "The cross section and rate for the ionisation of dichlorohydridohafnium by electrons, with its polarisability, in the gas", "formula": "HCl2Hf", "about": "Each species is calculated as one molecule in vacuum, in its lowest form found. Molecules are chosen to fill series, and some have never been made.", "series": ["The ions of MHCl2, in the gas", "The ions of HfCl2X, in the gas", "The ions of HfHX2, in the gas", "The ions of HfHₙCl2, in the gas", "The ions of HfH₃₋ₙClₙ, in the gas", "The ions of HfHClₙ, in the gas"], "method": {"structure": "The lowest form found of the neutral, a doublet, from starts that the learned potential OrbMol-v2 proposed. It was relaxed in ωB97X-D3(BJ), in PySCF.", "cross_section": "The binary-encounter-Bethe (BEB) model of Kim and Rudd (Phys. Rev. A 50, 3954), a formula with no fitted constant, on the binding and kinetic energies of Hartree–Fock orbitals from PySCF 2.15.1. Those are in def2-TZVP. The level with the largest share (100%) of the orbital that ωB97X-D3(BJ)'s ion lacks is moved to ωB97M-V's vertical ionisation energy, as is any that lies above that, and the others keep Hartree–Fock's energies, which are often too deep. The rates depend strongly on those levels, so they're rougher than the peak. It's the total over all the ions that a collision gives, but leaves out excitation followed by autoionisation. Orbitals of like energies are listed together. Atoms beyond Ne have that basis uncontracted, and SBKJC core potentials, after Huo and Kim (Chem. Phys. Lett. 319, 576). Ionisation from those cores is left out.", "on_G₀W₀'s_levels": "The same sum, on ωB97X-D3(BJ)'s orbitals in that basis, with their binding energies from PySCF's G₀W₀ (density-fitted, by analytic continuation), and with no level moved. Each estimates a band of the photoelectron spectrum, without spin–orbit coupling, though beyond about 20 eV a real band often breaks up into satellites. Levels that DFT puts deeper than 40 eV only keep DFT's energies, and are marked so. A level's make-up is Löwdin's, in the free atoms' orbitals. Each spin has levels of its own, which only roughly stand for the ion's multiplets.", "dipole_and_polarisability": "ωB97M-V without its VV10 term, in PySCF, with all electrons in x2c-TZVPPall and diffuse functions. The polarisability is the electronic part alone, from the dipole in small static fields."}, "checks_against_measurements": ["On 1 measured peak cross section of a transition metal's compound, BEB on Hartree–Fock's levels is off by 0.30 Å² (2.0%), but that is too few to judge. BEB on G₀W₀'s levels is off by 9.7%.", "The rates, and the cross sections away from the peak, aren't checked.", "On 23 measured first photoelectron bands of transition metals' compounds (mostly closed shells), G₀W₀ is off by a mean of 0.25 eV (2.6%) and at most 0.7 eV, which passes the limit of 5% that was set beforehand. Their deeper levels aren't checked.", "On 16 measured polarisabilities (of hydrides, halides, three metallocenes and OsO4), ωB97M-V is off by a mean of 0.31 Å³ (3.6%), which passes the limit of 6% that was set beforehand, as do its trends. It had no case like this one, so this counts as unchecked."], "vertical_ionisation_energy_eV": {"ωB97M-V": 7.97, "PBE0-D3(BJ)": 8.02, "r²SCAN-D4": 8.09, "B2GP-PLYP-D3(BJ)": 7.97, "CCSD(T)": 7.95}, "Hartree–Fock_orbitals_[binding_eV,kinetic_eV,electrons]": [[8.9, 27.2, 1, "moved to the ionisation energy"], [11.9, 17.5, 2], [13.0, 22.4, 5], [13.3, 21.7, 3], [13.9, 25.9, 2], [14.8, 23.5, 2], [29.3, 15.7, 4], [45.3, 43.9, 2], [46.4, 42.9, 4], [82.7, 33.1, 2]], "BEB_cross_section_Å²": {"8 eV": 0.00299, "10 eV": 0.259, "12 eV": 0.506, "15 eV": 1.84, "20 eV": 4.74, "30 eV": 8.12, "50 eV": 10.5, "70 eV": 10.9, "100 eV": 10.4, "200 eV": 7.99, "500 eV": 4.59, "1000 eV": 2.76}, "its_peak": {"eV": 67, "Å²": 10.9}, "BEB_rate_coefficient_for_Maxwellian_electrons_m³_per_s": {"kT = 2 eV": {"value": 3.8e-16, "with_the_methods'_highest_and_lowest_ionisation_energies": [3.6e-16, 3.9e-16]}, "kT = 3 eV": {"value": 2.7e-15, "with_the_methods'_highest_and_lowest_ionisation_energies": [2.7e-15, 2.8e-15]}, "kT = 5 eV": {"value": 1.7e-14, "with_the_methods'_highest_and_lowest_ionisation_energies": [1.7e-14, 1.7e-14]}, "kT = 10 eV": {"value": 8.3e-14, "with_the_methods'_highest_and_lowest_ionisation_energies": [8.2e-14, 8.3e-14]}}, "on_G₀W₀'s_levels": {"G₀W₀_levels_[binding_eV,kinetic_eV,electrons,make-up]": [[7.9, 27.1, 1, "70% Hf 5d, 26% Hf 6s"], [11.3, 18.2, 2, "60% H 1s"], [12.4, 22.8, 4, "96% Cl 3p"], [12.6, 22.0, 4, "83% Cl 3p"], [13.1, 26.2, 2, "86% Cl 3p"], [13.9, 23.6, 2, "80% Cl 3p"], [24.8, 15.8, 4, "90% Cl 3s"], [42.0, 43.4, 4, "98% Hf 5p", "DFT's"], [42.4, 43.0, 2, "98% Hf 5p", "DFT's"], [74.4, 33.6, 2, "99% Hf 5s", "DFT's"]], "BEB_cross_section_Å²": {"8 eV": 0.00863, "10 eV": 0.269, "12 eV": 0.607, "15 eV": 2.43, "20 eV": 5.55, "30 eV": 9.21, "50 eV": 11.7, "70 eV": 12.0, "100 eV": 11.4, "200 eV": 8.69, "500 eV": 4.96, "1000 eV": 2.97}, "its_peak": {"eV": 65, "Å²": 12.0}, "BEB_rate_coefficient_for_Maxwellian_electrons_m³_per_s": {"kT = 2 eV": 4.6e-16, "kT = 3 eV": 3.3e-15, "kT = 5 eV": 2e-14, "kT = 10 eV": 9.5e-14}, "agreement": "Its first level, at 7.93 eV, is within 1% of ωB97M-V's vertical ionisation energy without its spin–orbit shift. Its peak is 11% above that on Hartree–Fock's levels, and its rate at kT = 3 eV is 21% above theirs."}, "in_ωB97M-V": {"dipole_moment_D": 0.16, "mean_polarisability_Å³": 11.2}, "atoms_in_ωB97X-D3(BJ)_Å": "Hf 0.000 0.000 0.000; H 0.771 -1.109 -1.299; Cl 0.178 2.301 -0.334; Cl -1.049 -1.056 1.794", "run_times": ["ωB97X-D3(BJ) relaxations of a neutral species, with its vibrations, and its single points in four functionals and with spin–orbit coupling, and its ions at that structure, its Hartree–Fock orbitals and its dipole in small fields, in PySCF (4 atoms): 380 s on 4 vCPUs (AMD EPYC).", "ωB97X-D3(BJ) single points of a neutral and its cation, with the neutral's Hartree–Fock orbitals and G0W0 levels, in PySCF (4 atoms): 27 s on 4 vCPUs (AMD EPYC)."]}